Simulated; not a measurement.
{"formula": "CuMg2AlSe4", "space_group": "I-42m", "property": "Seebeck coefficient against doping and temperature", "of": {"carriers": "holes"}, "method": {"name": "Boltzmann equation at a constant relaxation time, on HSE06's bands with spin–orbit coupling", "program": "The DFT code and BoltzTraP2 26.3.1", "known_error": "In our only tests with gaps over 1 eV in r²SCAN, on three oxides and TiCoSb, whose gaps reach 2.2 eV, it fell short of all 14 measured coefficients, typically by a third. Our tests had bands that were fitted to HSE06's levels at fewer k-points."}, "notes": ["Each mass is that of one parabolic band with as many holes and the same conductivity or Seebeck coefficient.", "The values without an axis are for grains of all orientations side by side.", "While one sign of carrier conducts, the coefficient depends on how the relaxation time changes with energy, and not on its length. The second set of values has scattering in proportion to the density of states, which in doped crystals missed measurements by more, nearly always falling short, and sometimes had the wrong sign.", "Doping only moves the Fermi level in the static crystal's bands, which is crude at 10²¹ per cm³. Phonon drag and polarons are left out, and whether the crystal can be so doped or so heated isn't calculated.", "The remaining notes are on the crystal's structure and ground state.", "r²SCAN puts Cu's and Ag's filled d levels too high, so such a compound's gap is typically 0.6 to 1.1 eV too narrow, and can close."], "caution": "Some of these results are doubtful; see the notes after them.", "values": {"net_doping_per_cm3": [1e+18, 1e+19, 1e+20, 1e+21], "seebeck_coefficient_microvolt_per_K": {"300 K": [568, 373, 202, 93], "600 K": [718, 521, 328, 165], "900 K": [793, 594, 398, 214]}, "seebeck_coefficient_with_scattering_by_density_of_states_microvolt_per_K": {"300 K": [461, 266, 99, 9], "600 K": [597, 400, 209, 62], "900 K": [684, 486, 292, 124]}, "seebeck_coefficient_by_axis_microvolt_per_K": {"a": {"300 K": [582, 386, 209, 92], "600 K": [725, 527, 334, 170], "900 K": [804, 606, 409, 227]}, "c": {"300 K": [548, 354, 191, 96], "600 K": [707, 509, 318, 154], "900 K": [770, 572, 376, 188]}}, "conductivity_over_relaxation_time_1e18_per_ohm_m_s": {"300 K": [0.02, 0.19, 1.8, 12], "600 K": [0.013, 0.13, 1.2, 9.8], "900 K": [0.0092, 0.092, 0.91, 8.0]}, "conductivity_over_relaxation_time_by_axis_1e18_per_ohm_m_s": {"a": {"300 K": [0.018, 0.17, 1.7, 12], "600 K": [0.012, 0.12, 1.2, 9.6], "900 K": [0.0092, 0.091, 0.9, 8.1]}, "c": {"300 K": [0.024, 0.23, 2.0, 13], "600 K": [0.014, 0.14, 1.3, 10], "900 K": [0.0093, 0.093, 0.91, 7.8]}}, "fermi_level_below_the_valence_band_top_eV": {"300 K": [-0.1, -0.04, 0.03, 0.14], "600 K": [-0.29, -0.17, -0.04, 0.1], "900 K": [-0.51, -0.33, -0.15, 0.04]}, "conductivity_mass_in_electron_masses": {"300 K": [1.4, 1.4, 1.6, 2.3], "600 K": [2.2, 2.2, 2.3, 2.9], "900 K": [3.1, 3.1, 3.1, 3.5]}, "seebeck_mass_in_electron_masses": {"300 K": [1.8, 1.8, 2.1, 3.3], "600 K": [2.9, 2.9, 3.0, 3.5], "900 K": [3.4, 3.4, 3.4, 3.6]}, "highest_power_factor_over_relaxation_time_1e10_W_per_m_K2_s": {"300 K": 11, "600 K": 27, "900 K": 37}, "doping_at_that_power_factor_per_cm3": {"300 K": 9e+20, "600 K": 1e+21, "900 K": 1e+21}, "seebeck_coefficient_at_that_power_factor_microvolt_per_K": {"300 K": 98, "600 K": 165, "900 K": 214}, "with_a_coefficient_of_at_least_100_microvolt_per_K": {"highest_power_factor_over_relaxation_time_1e10_W_per_m_K2_s": {"300 K": 11}, "doping_at_that_power_factor_per_cm3": {"300 K": 8e+20}, "seebeck_coefficient_at_that_power_factor_microvolt_per_K": {"300 K": 101}}, "gap_of_these_bands_eV": 2.68}, "structure": {"cell": {"a": 5.767, "c": 11.493}, "sites": [["Cu", "2a", 0, 0, 0], ["Mg", "4d", 0, 0.5, 0.25], ["Al", "2b", 0, 0, 0.5], ["Se", "8i", 0.2457, 0.2457, 0.3844]], "relaxed_in": "r²SCAN", "starting_structure": "a calculated one from the Alexandria database"}, "ground_state": {"method": "r²SCAN", "program": "dft", "energy_above_hull_meV_per_atom": 18, "magnetic_order": "none"}, "notes_on_the_results": {"notes": ["HSE06's levels were calculated at every k-point. A rough fit to them, from r²SCAN's bands, served only to choose the first of those k-points.", "The bands have a gap of 2.68 eV, against a gap of 1.92 eV in r²SCAN with spin–orbit coupling.", "Within 0.3 eV of their top, the valence bands have maxima at Γ (one valley), at Γ (one valley, 0.09 eV lower) and at Γ (one valley, 0.27 eV lower).", "The sums count the calculated bands' states within 1.2 eV of the band edges, with BoltzTraP2's limit on the Fermi function's argument (fd._FD_XMAX) set to 60. For the second set, our script finds the mean squared velocity at each energy in bins of 0.005 meV, on up to eight randomly shifted k-meshes.", "BoltzTraP2 interpolated the bands from 80 k-points that symmetry leaves distinct, and misses further points near the edges by about 2 meV. As a check, the sums were repeated with those further points in the interpolation, with other random shifts. That changes the given tables of Seebeck coefficients and conductivities by 2% or less, with a coefficient's size taken as at least 86 μV/K and at most 500.", "The highest power factor is sought among the dopings of 10¹⁷ to 10²¹ per cm³ that give the coefficient the carriers' own sign, and leave the Fermi level within 0.5 eV of the gap. At 600 and 900 K it is still rising at one of those limits. At 300 K its coefficient is under 100 μV/K in size, so the carriers' own conduction of heat would leave a poor thermoelectric."]}, "run_times": {"this_property": ["r²SCAN+SOC single point with band energies, 3 runs (8 atoms, 75 k-points): from 18 s (bands at 19 k-points) to 23 s (bands at 73 k-points) on 16 vCPUs (AMD EPYC), summing to 61 s.", "r²SCAN+SOC single point with band energies, 4 runs (8 atoms, 75 k-points): from 16 s (bands at 5 k-points) to 32 s (bands at 12 k-points) on 4 vCPUs (AMD EPYC), summing to 93 s.", "Gaussian-process model of a hybrid's correction to the bands, 4 runs: 1 to 3 s each on 4 vCPUs (Intel Xeon), summing to 7 s.", "HSE06+SOC single point with band energies, 4 runs (8 atoms, 16 k-points, light settings): from 3.3 min (bands at 19 k-points) to 26 min (bands at 139 k-points) on 16 vCPUs, summing to 36 min.", "BoltzTraP2, band interpolation and Boltzmann transport, 2 runs (8 atoms, 12 bands): 38 s (80 irreducible k-points) and 39 s (108 irreducible k-points) on 4 vCPUs (Intel Xeon).", "BoltzTraP2, band interpolation and search for valleys (8 atoms, 12 bands, 80 irreducible k-points): 12 s on 4 vCPUs (Intel Xeon).", "Together these used 10 vCPU-hours."]}}